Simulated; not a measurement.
{"step": "CH3OH* → CH3* + OH*", "face": "Rh(211)", "about": "Part of a network of reactions for the thermal atomic layer deposition of Rh on itself. The slab was cut from the crystal at rev-vdW-DF2's lattice (a = 3.811 Å), and is 8.4 Å thick, with its lowest 50% of atoms held. It has (111) terraces three atoms wide, between (100) steps. In rev-vdW-DF2's tests of this slab with Cl, CO and an adatom, a finer k-mesh than the energies' moved an energy of adsorption by up to 0.02 eV (1.3%), a wider cell (where the site was the same) by 0.006 eV (0.4%), and more held layers by 0.03 eV (1.7%), where the percentages are of those energies' mean size. The clean slab has no moment in rev-vdW-DF2, but r²SCAN+rVV10 has a magnetic state that is 2 meV an atom lower, which isn't used.", "method": "Plane-wave PAW DFT in our DFT code. rev-vdW-DF2 made the structures and vibrations, from starts that learned potentials proposed, and r²SCAN+rVV10, optB88-vdW and RPBE are single points on those structures. optB88-vdW is close kin to rev-vdW-DF2, so their agreement shows little, and RPBE has no dispersion, so it binds large fragments too weakly. A star marks what is adsorbed. Each fragment is alone in its cell on a clean face, where a film that grows is crowded and rough. Energies are electronic, with no zero-point energy unless they say so. The slab is Rh72, with its lowest 36 atoms held, in a cell of 1.07 nm² by 25 Å, with a dipole correction. Its k-mesh is 2×2 shifted for structures and 3×3 for energies, which are extrapolated from a Gaussian smearing of 0.2 eV. Each energy had a search for lower electronic states. rev-vdW-DF2's also tested for a magnet, and the other methods have spin only where it found one. Wavenumbers are with the slab held still, so by the reduced mass the stretch of a bond to one of its atoms is too low, by up to about half where that atom is much the lighter. Reactants and products are each at their lowest found, and apart, from runs that aren't among those timed here. Free molecules and solids were relaxed in rev-vdW-DF2 too, in cells and meshes of their own, and each method has one cutoff for them and the slab. Atoms count as bonded within 1.22 times the sum of their covalent radii plus 0.1 Å, and hollows of different stacking aren't told apart.", "search": "The learned potential PET-MAD began 18 scans and 40 guesses with the bonds half made, and refined the lowest, which it also tried at 24 other places. Another learned potential climbed from 32 copies of the lowest tops. DFT tried 3 of the lowest paths, and a lower one may exist. Moves between sites and conformers are taken to be faster than the step. One calculator jumped between all these structures, which is the likely cause of any warning on its trajectory's energy.", "known_errors": ["Against 15 barriers of small molecules on Ru, Rh, Ir and NiAl, derived from measurements (three are those of functionals that match molecular beams, one of them RPBE), the mean absolute error was 0.41 eV (46% of the mean size) in rev-vdW-DF2, 0.50 (55%) in r²SCAN+rVV10, 0.35 (39%) in optB88-vdW and 0.16 (18%) in RPBE. On average rev-vdW-DF2 put the 7 from the gas 0.56 eV (77%) too low, the 5 splittings on the surface 0.29 eV (31%) too low and the 3 recombinations 0.28 eV (22%) too high. In rev-vdW-DF2, 29 differences between them of over 0.2 eV (0.87 on average) were 58% off, and 86% had the right sign. So rev-vdW-DF2 missed our pass mark (0.2 eV and 25%, with differences under 50% off and 85% right in sign). RPBE met it. Trends between faces are barely tested. No measured case had a halogen, a precursor or a large ligand, or was on Mo or a silicide.", "A random 162 steps were searched again on PET-MAD alone, about three times as hard and from another seed. In rev-vdW-DF2 its top was over 0.1 eV lower (about 14% of a typical barrier) in 24, and that much higher in 11. Only 10 of the lower ones were converged saddles that lead to the products, and those were at most 0.5 eV lower.", "As a test of the program alone, VASP made r²SCAN+rVV10 single points on the same structures for 1099 steps of smaller fragments without spin. Its barriers differed from our DFT code's by a mean 0.004 eV (0.6% of their mean size), and by at most 0.03."], "outcome": "The top is a saddle that was converged on DFT's forces, with a negative curvature along its mode. DFT relaxations from its two sides gave the structures before and after it. Those could stop at 0.05 eV/Å, so either may be a shelf and no true minimum.", "top_above_the_reactants_eV": {"rev-vdW-DF2": 1.37, "r²SCAN+rVV10": 1.45, "optB88-vdW": 1.34, "RPBE": 1.6, "range": "0.26 eV, 18% of their mean size (0.11 eV without RPBE)"}, "top_above_the_free_molecule_eV": {"rev-vdW-DF2": 0.55, "r²SCAN+rVV10": 0.47, "optB88-vdW": 0.48, "RPBE": 1.39, "range": "0.92 eV, 127% of their mean size (0.08 eV without RPBE)", "signs": "agree"}, "reaction_energy_eV": {"rev-vdW-DF2": -0.9, "r²SCAN+rVV10": -1.05, "optB88-vdW": -0.85, "RPBE": -0.79, "range": "0.26 eV, 29% of their mean size (0.20 eV without RPBE)", "signs": "agree"}, "rates": {"about": "By transition-state theory, at kT/h over the highest in free energy of the top and the two sides, with no tunnelling, diffusion or count of equivalent paths. Where two fragments meet, a constant is per site, and is to be multiplied by both coverages. The adsorbate's atoms vibrate harmonically on a rigid slab, with imaginary modes and those under 50 cm⁻¹ raised to that, which understates the entropy of what is loosely bound.", "°C": [200, 300, 400], "forward": {"rev-vdW-DF2_zero_point_change_to_the_top_eV": -0.14, "rev-vdW-DF2_prefactor_over_the_top_at_300_°C_per_s": "2.5e+12", "log10_rate_constant_per_s": {"rev-vdW-DF2": [-0.8, 1.6, 3.3], "r²SCAN+rVV10": [-1.6, 0.9, 2.7], "optB88-vdW": [-0.5, 1.8, 3.5], "RPBE": [-3.2, -0.4, 1.6], "range": [2.7, 2.2, 1.9], "range_without_RPBE": [1.1, 0.9, 0.8]}}, "backward": {"rev-vdW-DF2_zero_point_change_to_the_top_eV": 0.0, "rev-vdW-DF2_prefactor_over_the_top_at_300_°C_per_s": "1.5e+13", "log10_rate_constant_per_s": {"rev-vdW-DF2": [-11.0, -6.8, -3.8], "r²SCAN+rVV10": [-13.5, -8.8, -5.5], "optB88-vdW": [-10.2, -6.1, -3.2], "RPBE": [-12.3, -7.8, -4.7], "range": [3.3, 2.7, 2.3], "range_without_RPBE": [3.3, 2.7, 2.3]}}, "from_the_gas": {"about": "Of an ideal gas that is trapped at every collision, and then either leaves or takes this step, on 15 sites a nm².", "collisions_per_site_and_s_at_10_Pa": [14000.0, 13000.0, 12000.0], "log10_chance_per_collision": {"rev-vdW-DF2": [-8.6, -7.5, -6.7], "r²SCAN+rVV10": [-7.7, -6.8, -6.1], "optB88-vdW": [-7.9, -6.9, -6.3], "RPBE": [-17.6, -14.9, -13.1], "range": [9.9, 8.1, 7.0], "range_without_RPBE": [0.9, 0.7, 0.6]}}}, "in_rev-vdW-DF2": {"apart": {"CH3OH*": "O to 1 Rh", "CH3*": "C to 2 Rh; H to 1 Rh", "OH*": "O to 2 Rh"}, "along_the_path": {"before": {"eV_against_the_top_on_the_structures_mesh": -1.26, "parting_C1–O5_Å": 1.46, "bonded": "O to 2 Rh"}, "top": {"eV_against_the_top_on_the_structures_mesh": 0.0, "parting_C1–O5_Å": 2.05, "bonded": "O to 2 Rh"}, "after": {"eV_against_the_top_on_the_structures_mesh": -1.79, "parting_C1–O5_Å": 3.69, "bonded": "C to 1 Rh; O to 2 Rh"}}, "at_the_top": {"bonds_to_the_slab_Å": {"O5–Rh(s)": [2.18, 2.19]}, "own_bonds_Å": {"C1–H2": 1.09, "C1–H3": 1.09, "C1–H4": 1.09, "O5–H6": 0.98}, "bader_charge_e": -0.18, "bader_charges_e": {"C1": -0.02, "H2": 0.09, "H3": 0.1, "H4": 0.06, "O5": -0.96, "H6": 0.55}, "work_function_eV": {"clean": 5.15, "with_it": 4.49}, "d_band_centre_of_the_bonded_atoms_when_clean_eV": -1.6, "largest_move_of_a_slab_atom_Å": 0.06, "wavenumbers_cm-1": "521i 84 116 141 179 205 305 530 657 747 766 924 1315 1348 2944 3125 3155 3590", "structure_Å": "C1 0.00 0.00 1.62; H2 0.74 -0.65 1.16; H3 -0.73 0.54 1.03; H4 0.17 0.33 2.65; O5 -1.31 -1.58 1.53; H6 -1.57 -1.90 2.42; Rh(s) -2.89 -1.34 0.04; Rh(s) -0.77 -3.07 0.04"}}, "notes": ["No barrier was sought between the gas and its adsorbed state."], "run_times": ["a search for a fragment's poses with the learned potential PET-MAD (78 atoms): 266 s on 16 vCPUs (Intel Xeon).", "a search for a step's saddles with the learned potential PET-MAD (78 atoms): 2,013 s on 16 vCPUs (AMD EPYC).", "rev-vdW-DF2 search for a saddle and its ends in our DFT code, with the learned potential PET-MAD choosing the steps, 2 runs (78 atoms): 981 to 1,799 s each on 16 vCPUs (AMD EPYC, Intel Xeon).", "rev-vdW-DF2 relaxation of a slab in our DFT code (72 atoms): 34 s on 16 vCPUs (AMD EPYC).", "rev-vdW-DF2 single point on a slab in our DFT code, with a search for lower electronic states, 3 runs (72 to 78 atoms): 25 to 510 s each on 16 vCPUs (AMD EPYC, Intel Xeon).", "r²SCAN+rVV10 single point on a slab in our DFT code, with a search for lower electronic states, 2 runs (72 to 78 atoms): 122 to 606 s each on 16 vCPUs (AMD EPYC, Intel Xeon).", "optB88-vdW single point on a slab in our DFT code, with a search for lower electronic states, 2 runs (72 to 78 atoms): 38 to 66 s each on 16 vCPUs (AMD EPYC).", "RPBE single point on a slab in our DFT code, with a search for lower electronic states, 2 runs (72 to 78 atoms): 29 to 47 s each on 16 vCPUs (AMD EPYC).", "searches for saddles and their ends with a learned potential, and not DFT (78 atoms): 21 s on one shared H100.", "rev-vdW-DF2 force constants of an adsorbate by finite differences in our DFT code (78 atoms): 534 s on 16 vCPUs (AMD EPYC)."]}